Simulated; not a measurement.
{"pair": "N–Ti", "atomic_numbers": [7, 22], "series": ["Short-range repulsion between N and another atom", "Short-range repulsion between Ti and another atom"], "about": "The energy of two neutral atoms as they're pushed together, over that of the separate atoms in the same method. It sets how an ion scatters and slows in plasma etching, sputtering and implantation. Each value is that of the lowest electronic state found with the nuclei at rest. A real collision can be too fast to stay in that state, and can eject electrons, and in a solid the neighbours change the last few eV.", "method": "All-electron calculations in PySCF, spin-unrestricted, with scalar relativity (spin-free X2C), Gaussian nuclei, density fitting and no spin–orbit coupling. The basis is Dyall's uncontracted all-electron triple-zeta one, to which we added even-tempered diffuse functions, and d and f functions in its gaps. It has no counterpoise correction. Of the functionals, r²SCAN is the main one, and only ωB97M-V has a term for dispersion.", "search": "At each distance r²SCAN searched the spins and the numbers of filled σ, π, δ and φ orbitals, in the like double-zeta basis, with real orbitals and the symmetry C2v. It moved one electron at a time, tried the neighbouring distances' configurations and orbitals, and tried opposite spins on the two atoms. The other methods ranked up to twelve of its configurations within 2 eV of its lowest, in that basis. Its own lowest few and each of theirs were then run in the triple-zeta basis, where each method gives its lowest. They all start from r²SCAN's orbitals, so they can miss a state that it puts higher or lacks, as where Hartree–Fock would part the two spins further, or slide into another of the same symmetry. No solution's stability was tested, so one may be a saddle point, and too high. For each free atom, up to eight within 2 eV were run in every method. A d-block atom was also run from every high-spin filling of its s and d orbitals, and of their hybrids. Under about 100 eV, Hartree–Fock then made a like search of its own for the pair, and gives the lower of its two results. MP2 and CCSD(T) weren't run on that search's states.", "correlated_methods": "CCSD(T) is unrestricted MP2 in the triple-zeta basis, plus the difference between CCSD(T) and MP2 in the double-zeta one, without its highest empty orbitals. For the pair it's the lowest over the configurations that are lowest in r²SCAN, ωB97M-V or MP2. A run with an amplitude over 0.6 has broken down, and isn't counted, for the pair or for an atom. CCSD(T) also needs the same Hartree–Fock determinant in both bases. So under 100 eV it isn't given where a jump in the difference between their MP2 correlation energies suggests otherwise, as at about 0.2% of points. MP2 and CCSD(T) correlate all 29 electrons.", "formulas": "ZBL, Kr–C and Molière aren't calculations of this pair. They're the general screened Coulomb formulas that simulators of sputtering and implantation use, with the last two on Firsov's screening length, as in SDTrimSP's manual (Mutzke et al., report IPP 2019-02).", "numerical_checks": "A sample of 89 pairs was searched again, about twice as widely. Atoms with open d shells are the hardest to search, and there is one such atom in 39 of those pairs, and two in 14. Of the sample's 1845 distances, the second search was over 0.05 eV lower at 5 (at worst by 0.08 eV, for Mg–La at 2.2 Å, or 4% of its energy of 2.11 eV), and the first at 4 (at worst by 0.12 eV, for Br–Zr at 2 Å, or 7.1% of its energy of -1.67 eV). At 24 test geometries of 12 pairs, a much finer grid, exact integrals on the same density, and dropping fewer nearly dependent functions each moved r²SCAN's repulsion by at most 0.004 eV, and at most 0.7%.", "lab_check": "This sort of pair hasn't been checked against measurements, which we have only for pairs of noble gases. Pairs of noble gases missed our check against 26 curves of 14 pairs, which were fitted to the scattering of fast beams between 1954 and 1974, and mostly come from one review (Leonas, Sov. Phys. Usp. 15, 266 (1973)). At the middles of those curves, from 0.4 to 78 eV, r²SCAN's closest approach is off by a mean 5.4% (the mark was 5%, the signed mean is +3.7% and the worst 13%), CCSD(T)'s by 5.4% and the ZBL formula's by 9.7%. In its changes between pairs, of a mean 0.61 Å, r²SCAN is off by 21% (the mark was a third), with the right sign in 219 of the 222 over 0.1 Å.", "doubts": ["CCSD(T) puts the free Ti atom's configuration that is lowest in r²SCAN 0.9 eV over another. So the two methods' curves end in unlike atoms, and r²SCAN's last few eV are less sure, as are the formulas' errors against them."], "free_atoms_in_r²SCAN": {"N": {"spin": 3, "highest_filled_level_eV": -8.89}, "Ti": {"spin": 4, "highest_filled_level_eV": -2.77, "spin_in_other_methods": {"PBE0": 2, "ωB97M-V": 2, "Hartree–Fock": 2, "MP2": 2, "CCSD(T)": 2}}}, "energies_eV": [{"distance_Å": 0.1, "r²SCAN": 11201.3, "LDA": 11190.7, "PBE0": 11200.6, "ωB97M-V": 11203.4, "Hartree–Fock": 11212.5, "MP2": 11200.5, "CCSD(T)": 11204.0, "ZBL": 10919.7, "Kr–C": 11258.6, "Molière": 10749.4}, {"distance_Å": 0.125, "r²SCAN": 7848.7, "LDA": 7838.0, "PBE0": 7847.9, "ωB97M-V": 7850.5, "Hartree–Fock": 7859.9, "MP2": 7849.3, "CCSD(T)": 7851.8, "ZBL": 7595.1, "Kr–C": 7847.3, "Molière": 7506.9}, {"distance_Å": 0.15, "r²SCAN": 5767.8, "LDA": 5757.2, "PBE0": 5767.2, "ωB97M-V": 5769.7, "Hartree–Fock": 5779.2, "MP2": 5769.5, "CCSD(T)": 5771.4, "ZBL": 5544.8, "Kr–C": 5749.1, "Molière": 5507.7}, {"distance_Å": 0.2, "r²SCAN": 3367.3, "LDA": 3358.0, "PBE0": 3366.6, "ωB97M-V": 3368.7, "Hartree–Fock": 3376.5, "MP2": 3368.4, "CCSD(T)": 3369.9, "ZBL": 3244.9, "Kr–C": 3404.0, "Molière": 3274.5}, {"distance_Å": 0.25, "r²SCAN": 2100.5, "LDA": 2092.4, "PBE0": 2099.9, "ωB97M-V": 2101.5, "Hartree–Fock": 2108.0, "MP2": 2100.7, "CCSD(T)": 2102.2, "ZBL": 2059.2, "Kr–C": 2195.0, "Molière": 2131.2}, {"distance_Å": 0.3, "r²SCAN": 1386.2, "LDA": 1378.9, "PBE0": 1385.7, "ωB97M-V": 1387.2, "Hartree–Fock": 1393.3, "MP2": 1386.2, "CCSD(T)": 1387.7, "ZBL": 1379.1, "Kr–C": 1496.0, "Molière": 1476.1}, {"distance_Å": 0.35, "r²SCAN": 962.9, "LDA": 956.0, "PBE0": 962.5, "ωB97M-V": 963.8, "Hartree–Fock": 969.9, "MP2": 962.7, "CCSD(T)": 964.3, "ZBL": 960.9, "Kr–C": 1060.0, "Molière": 1069.5}, {"distance_Å": 0.4, "r²SCAN": 697.8, "LDA": 691.5, "PBE0": 697.4, "ωB97M-V": 698.7, "Hartree–Fock": 703.9, "MP2": 697.6, "CCSD(T)": 699.2, "ZBL": 690.4, "Kr–C": 773.1, "Molière": 801.4}, {"distance_Å": 0.45, "r²SCAN": 518.9, "LDA": 513.3, "PBE0": 518.5, "ωB97M-V": 519.9, "Hartree–Fock": 524.1, "MP2": 519.0, "CCSD(T)": 520.4, "ZBL": 508.5, "Kr–C": 576.9, "Molière": 616.0}, {"distance_Å": 0.5, "r²SCAN": 387.1, "LDA": 382.3, "PBE0": 386.6, "ωB97M-V": 388.0, "Hartree–Fock": 392.1, "MP2": 387.4, "CCSD(T)": 388.6, "ZBL": 382.4, "Kr–C": 438.4, "Molière": 482.8}, {"distance_Å": 0.6, "r²SCAN": 211.1, "LDA": 207.1, "PBE0": 210.6, "ωB97M-V": 211.7, "Hartree–Fock": 215.6, "MP2": 211.4, "CCSD(T)": 212.5, "ZBL": 227.1, "Kr–C": 264.7, "Molière": 309.4}, {"distance_Å": 0.7, "r²SCAN": 114.4, "LDA": 111.1, "PBE0": 114.1, "ωB97M-V": 115.0, "Hartree–Fock": 118.4, "MP2": 114.8, "CCSD(T)": 115.7, "ZBL": 141.9, "Kr–C": 167.4, "Molière": 206.1}, {"distance_Å": 0.8, "r²SCAN": 61.67, "LDA": 58.53, "PBE0": 61.31, "ωB97M-V": 61.73, "Hartree–Fock": 65.61, "MP2": 61.52, "CCSD(T)": 62.38, "ZBL": 92.16, "Kr–C": 109.8, "Molière": 140.9}, {"distance_Å": 0.9, "r²SCAN": 32.42, "LDA": 29.38, "PBE0": 31.76, "ωB97M-V": 32.13, "Hartree–Fock": 36.39, "MP2": 31.95, "CCSD(T)": 32.82, "ZBL": 61.62, "Kr–C": 74.17, "Molière": 98.11}, {"distance_Å": 1.0, "r²SCAN": 16.01, "LDA": 13.19, "PBE0": 15.42, "ωB97M-V": 15.76, "Hartree–Fock": 20.1, "MP2": 15.55, "CCSD(T)": 16.43, "ZBL": 42.18, "Kr–C": 51.27, "Molière": 69.26}, {"distance_Å": 1.1, "r²SCAN": 6.57, "LDA": 3.915, "PBE0": 6.086, "ωB97M-V": 6.408, "Hartree–Fock": 10.92, "MP2": 6.098, "CCSD(T)": 7.014, "ZBL": 29.43, "Kr–C": 36.13, "Molière": 49.41}, {"distance_Å": 1.2, "r²SCAN": 0.965, "LDA": -1.582, "PBE0": 0.608, "ωB97M-V": 0.93, "Hartree–Fock": 5.679, "MP2": 0.425, "CCSD(T)": 1.416, "ZBL": 20.87, "Kr–C": 25.85, "Molière": 35.56}, {"distance_Å": 1.3, "r²SCAN": -2.33, "LDA": -4.804, "PBE0": -2.553, "ωB97M-V": -2.221, "Hartree–Fock": 2.798, "MP2": -3.022, "CCSD(T)": -1.9, "ZBL": 15.02, "Kr–C": 18.73, "Molière": 25.77}, {"distance_Å": 1.4, "r²SCAN": -4.106, "LDA": -6.527, "PBE0": -4.201, "ωB97M-V": -3.848, "Hartree–Fock": 1.433, "MP2": -5.029, "CCSD(T)": -3.724, "ZBL": 10.95, "Kr–C": 13.71, "Molière": 18.79}], "closest_approach": {"about": "The turning point of a head-on collision with that energy in the centre-of-mass frame, by interpolating each method's energies.", "values": [{"energy_eV": 1, "distance_Å": {"r²SCAN": 1.199, "LDA": 1.146, "PBE0": 1.191, "ωB97M-V": 1.198, "MP2": 1.187, "CCSD(T)": 1.21, "ZBL": 2.295, "Kr–C": 2.325, "Molière": 2.392}, "formulas'_errors_in_%_of_r²SCAN's_distance": {"ZBL": 91.4, "Kr–C": 93.9, "Molière": 99.4}, "of_the_methods_but_Hartree–Fock": {"spread_in_%_of_r²SCAN's_distance": 5.3, "against_ZBL": "all stop the atoms closer together"}}, {"energy_eV": 3, "distance_Å": {"r²SCAN": 1.157, "LDA": 1.113, "PBE0": 1.15, "ωB97M-V": 1.156, "Hartree–Fock": 1.29, "MP2": 1.148, "CCSD(T)": 1.166, "ZBL": 1.852, "Kr–C": 1.922, "Molière": 2.009}, "formulas'_errors_in_%_of_r²SCAN's_distance": {"ZBL": 60.0, "Kr–C": 66.1, "Molière": 73.6}, "of_the_methods_but_Hartree–Fock": {"spread_in_%_of_r²SCAN's_distance": 4.5, "against_ZBL": "all stop the atoms closer together"}}, {"energy_eV": 10, "distance_Å": {"r²SCAN": 1.057, "LDA": 1.029, "PBE0": 1.051, "ωB97M-V": 1.055, "Hartree–Fock": 1.114, "MP2": 1.052, "CCSD(T)": 1.062, "ZBL": 1.429, "Kr–C": 1.504, "Molière": 1.604}, "formulas'_errors_in_%_of_r²SCAN's_distance": {"ZBL": 35.2, "Kr–C": 42.3, "Molière": 51.8}, "of_the_methods_but_Hartree–Fock": {"spread_in_%_of_r²SCAN's_distance": 3.2, "against_ZBL": "all stop the atoms closer together"}}, {"energy_eV": 30, "distance_Å": {"r²SCAN": 0.912, "LDA": 0.897, "PBE0": 0.908, "ωB97M-V": 0.91, "Hartree–Fock": 0.933, "MP2": 0.909, "CCSD(T)": 0.914, "ZBL": 1.095, "Kr–C": 1.155, "Molière": 1.253}, "formulas'_errors_in_%_of_r²SCAN's_distance": {"ZBL": 20.1, "Kr–C": 26.7, "Molière": 37.4}, "of_the_methods_but_Hartree–Fock": {"spread_in_%_of_r²SCAN's_distance": 1.8, "against_ZBL": "all stop the atoms closer together"}}, {"energy_eV": 100, "distance_Å": {"r²SCAN": 0.722, "LDA": 0.717, "PBE0": 0.722, "ωB97M-V": 0.723, "Hartree–Fock": 0.729, "MP2": 0.722, "CCSD(T)": 0.724, "ZBL": 0.781, "Kr–C": 0.823, "Molière": 0.895}, "formulas'_errors_in_%_of_r²SCAN's_distance": {"ZBL": 8.1, "Kr–C": 14.0, "Molière": 23.9}, "of_the_methods_but_Hartree–Fock": {"spread_in_%_of_r²SCAN's_distance": 1.0, "against_ZBL": "all stop the atoms closer together"}}, {"energy_eV": 300, "distance_Å": {"r²SCAN": 0.542, "LDA": 0.54, "PBE0": 0.542, "ωB97M-V": 0.543, "Hartree–Fock": 0.545, "MP2": 0.542, "CCSD(T)": 0.543, "ZBL": 0.545, "Kr–C": 0.574, "Molière": 0.607}, "formulas'_errors_in_%_of_r²SCAN's_distance": {"ZBL": 0.6, "Kr–C": 5.9, "Molière": 12.0}, "of_the_methods_but_Hartree–Fock": {"spread_in_%_of_r²SCAN's_distance": 0.6, "against_ZBL": "all stop the atoms closer together"}}, {"energy_eV": 1000, "distance_Å": {"r²SCAN": 0.3445, "LDA": 0.3435, "PBE0": 0.3444, "ωB97M-V": 0.3446, "Hartree–Fock": 0.3455, "MP2": 0.3445, "CCSD(T)": 0.3447, "ZBL": 0.3442, "Kr–C": 0.3589, "Molière": 0.3612}, "formulas'_errors_in_%_of_r²SCAN's_distance": {"ZBL": -0.1, "Kr–C": 4.2, "Molière": 4.8}, "of_the_methods_but_Hartree–Fock": {"spread_in_%_of_r²SCAN's_distance": 0.3, "against_ZBL": "they disagree on the sign"}}, {"energy_eV": 3000, "distance_Å": {"r²SCAN": 0.2117, "LDA": 0.2114, "PBE0": 0.2117, "ωB97M-V": 0.2118, "Hartree–Fock": 0.212, "MP2": 0.2117, "CCSD(T)": 0.2118, "ZBL": 0.2081, "Kr–C": 0.2136, "Molière": 0.2095}, "formulas'_errors_in_%_of_r²SCAN's_distance": {"ZBL": -1.7, "Kr–C": 0.9, "Molière": -1.0}, "of_the_methods_but_Hartree–Fock": {"spread_in_%_of_r²SCAN's_distance": 0.2, "against_ZBL": "all stop the atoms farther apart"}}]}, "momentum_transfer_cross_section": {"about": "The classical scattering integral of 1 − cos θ over the impact area, at that energy in the centre-of-mass frame, by our own quadrature. A calculated curve counts only where it's positive, so the pair's attraction is left out. The nuclear stopping is the energy that the moving atom loses to one at rest, integrated over the impact area, and so is that area times half its loss in a head-on collision. It's for the elements' mean masses, and leaves out electronic stopping.", "values": [{"energy_eV": 100, "area_Å²": {"r²SCAN": 1.93, "LDA": 1.9, "PBE0": 1.93, "ωB97M-V": 1.93, "MP2": 1.93, "CCSD(T)": 1.94, "ZBL": 2.39, "Kr–C": 2.66, "Molière": 3.16}, "formulas'_errors_in_%_of_r²SCAN's_area": {"ZBL": 23.7, "Kr–C": 37.9, "Molière": 63.7}, "nuclear_stopping": {"N on Ti": {"energy_in_the_laboratory_eV": 129, "eV_Å²": {"r²SCAN": 87.4, "ZBL": 108.0}}, "Ti on N": {"energy_in_the_laboratory_eV": 442, "eV_Å²": {"r²SCAN": 299.0, "ZBL": 370.0}}}}, {"energy_eV": 300, "area_Å²": {"r²SCAN": 1.15, "LDA": 1.14, "PBE0": 1.15, "ωB97M-V": 1.15, "MP2": 1.15, "CCSD(T)": 1.16, "ZBL": 1.22, "Kr–C": 1.36, "Molière": 1.57}, "formulas'_errors_in_%_of_r²SCAN's_area": {"ZBL": 5.8, "Kr–C": 17.7, "Molière": 36.1}, "nuclear_stopping": {"N on Ti": {"energy_in_the_laboratory_eV": 388, "eV_Å²": {"r²SCAN": 156.0, "ZBL": 165.0}}, "Ti on N": {"energy_in_the_laboratory_eV": 1325, "eV_Å²": {"r²SCAN": 534.0, "ZBL": 566.0}}}}, {"energy_eV": 1000, "area_Å²": {"r²SCAN": 0.526, "LDA": 0.523, "PBE0": 0.526, "ωB97M-V": 0.527, "MP2": 0.526, "CCSD(T)": 0.527, "ZBL": 0.517, "Kr–C": 0.569, "Molière": 0.605}, "formulas'_errors_in_%_of_r²SCAN's_area": {"ZBL": -1.7, "Kr–C": 8.1, "Molière": 15.0}, "nuclear_stopping": {"N on Ti": {"energy_in_the_laboratory_eV": 1293, "eV_Å²": {"r²SCAN": 238.0, "ZBL": 234.0}}, "Ti on N": {"energy_in_the_laboratory_eV": 4417, "eV_Å²": {"r²SCAN": 814.0, "ZBL": 801.0}}}}, {"energy_eV": 3000, "area_Å²": {"r²SCAN": 0.211, "LDA": 0.21, "PBE0": 0.211, "ωB97M-V": 0.211, "MP2": 0.211, "CCSD(T)": 0.211, "ZBL": 0.206, "Kr–C": 0.221, "Molière": 0.219}, "formulas'_errors_in_%_of_r²SCAN's_area": {"ZBL": -2.1, "Kr–C": 4.9, "Molière": 3.8}, "nuclear_stopping": {"N on Ti": {"energy_in_the_laboratory_eV": 3878, "eV_Å²": {"r²SCAN": 286.0, "ZBL": 280.0}}, "Ti on N": {"energy_in_the_laboratory_eV": 13252, "eV_Å²": {"r²SCAN": 979.0, "ZBL": 958.0}}}}]}, "electronic_states": {"about": "In r²SCAN. The screening is the energy as a share of the bare nuclei's repulsion. The spin is the excess of electrons with one spin over those with the other, or 2S. Where S² is well over S(S + 1), the determinant mixes several spin states, and its spin needn't be the true ground state's. Other methods' spins are given where their lowest configuration's differs. A dipole is positive if the second atom's end is. The next configuration's energy is over the lowest's, and is given only where one that was run lies within 1 eV. It has to differ in its numbers of σ, π, δ or φ electrons, or of doubly filled orbitals.", "values": [{"distance_Å": 0.1, "screening": 0.505, "electrons": "13 σ, 12 π, 4 δ", "spin": 1, "S²": 0.75, "highest_filled_level_eV": -2.2, "dipole_D": 2.35, "next_configuration_eV": 0.23, "starts_tried": 15}, {"distance_Å": 0.125, "screening": 0.442, "electrons": "14 σ, 12 π, 3 δ", "spin": 1, "S²": 0.75, "highest_filled_level_eV": -4.43, "dipole_D": 4.37, "next_configuration_eV": 0.55, "starts_tried": 10}, {"distance_Å": 0.15, "screening": 0.39, "electrons": "14 σ, 12 π, 3 δ", "spin": 1, "S²": 0.75, "highest_filled_level_eV": -4.56, "dipole_D": 4.2, "next_configuration_eV": 0.96, "starts_tried": 7}, {"distance_Å": 0.2, "screening": 0.304, "electrons": "14 σ, 12 π, 3 δ", "spin": 1, "S²": 0.75, "highest_filled_level_eV": -4.71, "dipole_D": 3.75, "starts_tried": 7}, {"distance_Å": 0.25, "screening": 0.237, "electrons": "14 σ, 12 π, 3 δ", "spin": 1, "S²": 0.75, "highest_filled_level_eV": -4.75, "dipole_D": 3.13, "starts_tried": 7}, {"distance_Å": 0.3, "screening": 0.188, "electrons": "14 σ, 12 π, 3 δ", "spin": 1, "S²": 0.75, "highest_filled_level_eV": -4.4, "dipole_D": 2.23, "starts_tried": 13}, {"distance_Å": 0.35, "screening": 0.152, "electrons": "14 σ, 12 π, 3 δ", "spin": 1, "S²": 0.75, "highest_filled_level_eV": -2.82, "dipole_D": 1.04, "starts_tried": 16}, {"distance_Å": 0.4, "screening": 0.126, "electrons": "14 σ, 12 π, 3 δ", "spin": 1, "S²": 0.75, "highest_filled_level_eV": -1.52, "dipole_D": -0.12, "spin_in_other_methods": {"Hartree–Fock": 3}, "next_configuration_eV": 0.99, "starts_tried": 16}, {"distance_Å": 0.45, "screening": 0.105, "electrons": "15 σ, 12 π, 2 δ", "spin": 3, "S²": 3.75, "highest_filled_level_eV": -2.8, "dipole_D": -1.01, "spin_in_other_methods": {"LDA": 1, "ωB97M-V": 1, "MP2": 1}, "next_configuration_eV": 0.05, "starts_tried": 17}, {"distance_Å": 0.5, "screening": 0.0873, "electrons": "15 σ, 12 π, 2 δ", "spin": 3, "S²": 3.75, "highest_filled_level_eV": -2.78, "dipole_D": -1.62, "next_configuration_eV": 0.76, "starts_tried": 20}, {"distance_Å": 0.6, "screening": 0.0571, "electrons": "15 σ, 12 π, 2 δ", "spin": 3, "S²": 3.75, "highest_filled_level_eV": -2.77, "dipole_D": -2.45, "next_configuration_eV": 0.85, "starts_tried": 21}, {"distance_Å": 0.7, "screening": 0.0361, "electrons": "16 σ, 12 π, 1 δ", "spin": 3, "S²": 3.75, "highest_filled_level_eV": -2.75, "dipole_D": -3.34, "next_configuration_eV": 0.08, "starts_tried": 20}, {"distance_Å": 0.8, "screening": 0.0222, "electrons": "16 σ, 12 π, 1 δ", "spin": 3, "S²": 3.75, "highest_filled_level_eV": -2.85, "dipole_D": -3.1, "spin_in_other_methods": {"LDA": 1, "PBE0": 1, "ωB97M-V": 1, "MP2": 1, "CCSD(T)": 1}, "next_configuration_eV": 0.05, "starts_tried": 24}, {"distance_Å": 0.9, "screening": 0.0132, "electrons": "17 σ, 12 π", "spin": 1, "S²": 0.75, "highest_filled_level_eV": -2.86, "dipole_D": -2.82, "next_configuration_eV": 0.3, "starts_tried": 17}, {"distance_Å": 1.0, "screening": 0.00722, "electrons": "17 σ, 12 π", "spin": 1, "S²": 0.75, "highest_filled_level_eV": -3.06, "dipole_D": -1.97, "next_configuration_eV": 0.66, "starts_tried": 12}, {"distance_Å": 1.1, "screening": 0.00326, "electrons": "17 σ, 12 π", "spin": 1, "S²": 0.75, "highest_filled_level_eV": -3.32, "dipole_D": -0.89, "next_configuration_eV": 0.87, "starts_tried": 10}, {"distance_Å": 1.2, "screening": 0.000522, "electrons": "17 σ, 12 π", "spin": 1, "S²": 0.75, "highest_filled_level_eV": -3.62, "dipole_D": 0.25, "next_configuration_eV": 0.94, "starts_tried": 17}, {"distance_Å": 1.3, "screening": -0.00137, "electrons": "17 σ, 12 π", "spin": 1, "S²": 0.75, "highest_filled_level_eV": -3.92, "dipole_D": 1.32, "next_configuration_eV": 0.9, "starts_tried": 20}, {"distance_Å": 1.4, "screening": -0.00259, "electrons": "17 σ, 12 π", "spin": 1, "S²": 0.75, "highest_filled_level_eV": -4.19, "dipole_D": 2.25, "next_configuration_eV": 0.78, "starts_tried": 24}]}, "convergence_with_the_basis": [{"distance_Å": 0.2, "r²SCAN_eV": {"double_zeta": 3379.6, "triple_zeta": 3367.3, "quadruple_zeta": 3366.8}, "triple_over_quadruple_in_%": 0.0}, {"distance_Å": 0.5, "r²SCAN_eV": {"double_zeta": 394.8, "triple_zeta": 387.1, "quadruple_zeta": 386.7}, "triple_over_quadruple_in_%": 0.1}, {"distance_Å": 0.9, "r²SCAN_eV": {"double_zeta": 33.7, "triple_zeta": 32.42, "quadruple_zeta": 32.3}, "triple_over_quadruple_in_%": 0.4}, {"distance_Å": 1.1, "r²SCAN_eV": {"double_zeta": 6.912, "triple_zeta": 6.57, "quadruple_zeta": 6.533}, "triple_over_quadruple_in_%": 0.6}], "against_VASP": {"about": "How close VASP's PAW files can come. These are other runs than those above: r²SCAN without spin and with Fermi smearing of 0.3 eV, for the pair and its atoms, so that both codes treat spin and occupations alike. The values are free energies. VASP had its PBE-made files, a cubic box of 11 Å and the stated cutoff. Its error is against PySCF with all electrons, and includes those of its frozen cores, its overlapping spheres, its cutoff and its box, and that of PySCF's basis. The box's reached 3.5% in tests with Cs, at 3 eV. VASP's error is given as a percentage only where the all-electron repulsion is over 3 eV. A null is a run that didn't converge or finish, as VASP's may not where its spheres overlap far.", "values": [{"distance_Å": 0.6, "all_electrons_eV": 207.7, "VASP_eV": {"N and Ti at 400 eV": 158.0, "N and Ti_pv at 400 eV": 230.3, "N_h_GW and Ti_sv_GW at 900 eV": 220.4}, "error_in_%": {"N and Ti at 400 eV": -23.9, "N and Ti_pv at 400 eV": 10.9, "N_h_GW and Ti_sv_GW at 900 eV": 6.1}}, {"distance_Å": 0.7, "all_electrons_eV": 111.0, "VASP_eV": {"N and Ti at 400 eV": 106.9, "N and Ti_pv at 400 eV": 135.3, "N_h_GW and Ti_sv_GW at 900 eV": 115.2}, "error_in_%": {"N and Ti at 400 eV": -3.6, "N and Ti_pv at 400 eV": 21.9, "N_h_GW and Ti_sv_GW at 900 eV": 3.8}}, {"distance_Å": 0.8, "all_electrons_eV": 57.37, "VASP_eV": {"N and Ti at 400 eV": 72.26, "N and Ti_pv at 400 eV": 77.68, "N_h_GW and Ti_sv_GW at 900 eV": 58.43}, "error_in_%": {"N and Ti at 400 eV": 26.0, "N and Ti_pv at 400 eV": 35.4, "N_h_GW and Ti_sv_GW at 900 eV": 1.8}}, {"distance_Å": 0.9, "all_electrons_eV": 28.01, "VASP_eV": {"N and Ti at 400 eV": 47.25, "N and Ti_pv at 400 eV": 42.65, "N_h_GW and Ti_sv_GW at 900 eV": 28.24}, "error_in_%": {"N and Ti at 400 eV": 68.7, "N and Ti_pv at 400 eV": 52.3, "N_h_GW and Ti_sv_GW at 900 eV": 0.8}}, {"distance_Å": 1.0, "all_electrons_eV": 11.73, "VASP_eV": {"N and Ti at 400 eV": 28.64, "N and Ti_pv at 400 eV": 21.51, "N_h_GW and Ti_sv_GW at 900 eV": 11.81}, "error_in_%": {"N and Ti at 400 eV": 144.2, "N and Ti_pv at 400 eV": 83.4, "N_h_GW and Ti_sv_GW at 900 eV": 0.7}}, {"distance_Å": 1.1, "all_electrons_eV": 2.356, "VASP_eV": {"N and Ti at 400 eV": 14.85, "N and Ti_pv at 400 eV": 8.483, "N_h_GW and Ti_sv_GW at 900 eV": 2.402}}, {"distance_Å": 1.2, "all_electrons_eV": -3.217, "VASP_eV": {"N and Ti at 400 eV": 4.905, "N and Ti_pv at 400 eV": 0.253, "N_h_GW and Ti_sv_GW at 900 eV": -3.19}}, {"distance_Å": 1.3, "all_electrons_eV": -6.502, "VASP_eV": {"N and Ti at 400 eV": -1.783, "N and Ti_pv at 400 eV": -4.709, "N_h_GW and Ti_sv_GW at 900 eV": -6.488}}, {"distance_Å": 1.4, "all_electrons_eV": -8.283, "VASP_eV": {"N and Ti at 400 eV": -5.791, "N and Ti_pv at 400 eV": -7.396, "N_h_GW and Ti_sv_GW at 900 eV": -8.274}}, {"distance_Å": 1.5, "all_electrons_eV": -9.044, "VASP_eV": {"N and Ti at 400 eV": -7.822, "N and Ti_pv at 400 eV": -8.595, "N_h_GW and Ti_sv_GW at 900 eV": -9.037}}, {"distance_Å": 1.6, "all_electrons_eV": -9.13, "VASP_eV": {"N and Ti at 400 eV": -8.563, "N and Ti_pv at 400 eV": -8.883, "N_h_GW and Ti_sv_GW at 900 eV": -9.122}}, {"distance_Å": 1.8, "all_electrons_eV": -8.216, "VASP_eV": {"N and Ti at 400 eV": -8.099, "N and Ti_pv at 400 eV": -8.118, "N_h_GW and Ti_sv_GW at 900 eV": -8.206}}]}, "run_times": ["a free atom's levels in PySCF, in r²SCAN and then Hartree–Fock, to choose its frozen core, 2 runs (1 atoms): 2 to 5 s each on 16 vCPUs (AMD EPYC).", "all-electron runs of a free atom in PySCF: a search of its configurations in r²SCAN, and then LDA, PBE0, ωB97M-V, Hartree–Fock, MP2 and CCSD(T), 2 runs (1 atoms): 9 to 155 s each on 16 vCPUs (AMD EPYC).", "all-electron runs of the pair at each distance in PySCF: a search of its configurations in r²SCAN, and then LDA, PBE0, ωB97M-V, Hartree–Fock, MP2 and CCSD(T) (2 atoms): 2,868 s on 16 vCPUs (AMD EPYC).", "a search of the pair's configurations, in all-electron Hartree–Fock in PySCF (2 atoms): 135 s on 16 vCPUs (Intel Xeon).", "all-electron runs of a free atom in PySCF, from each high-spin filling of its s and d orbitals: r²SCAN, LDA, PBE0, ωB97M-V, Hartree–Fock, MP2 and CCSD(T) (1 atoms): 157 s on 16 vCPUs (AMD EPYC).", "all-electron r²SCAN single points without spin in PySCF, of the pair and its atoms (2 atoms): 59 s on 16 vCPUs (AMD EPYC)."]}